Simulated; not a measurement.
{"formula": "HfTaMnFe", "space_group": "F-43m", "property": "orbital make-up of the electronic states", "method": {"name": "r²SCAN, with Löwdin's projections of the states", "program": "our DFT code", "known_error": "In our tests on 61 crystals, our DFT code and VASP agreed within 0.05 eV on a centre and 1 point on a share nine times in ten, but another choice of orbitals often changes a share by 10 to 60% of itself, and typically moves a centre by 0.1 eV, or by 0.3 for an early metal's d and 0.7 for a metal's p."}, "notes": ["Our DFT code projects the states on free atoms' orbitals, made orthogonal by Löwdin's method, and our own script averages over energy, so counts and shares are approximate.", "A shell's centre is the mean energy of the middle 80% of its filled states, over all its element's atoms, and its marks are the means around their 10% and 90% points. Its count includes its share of the bonds, so a formally empty shell has one too.", "Energies are from the Fermi level, and states are counted down to −12 eV, or −17 for Hf 5d and Ta 5d. A shell may have gaps between its marks, so its centre is a mean and needn't be a level. Weight in a distant band can pull a mark far out, and the centre too.", "Densities of states are of both spins, and are converged to about 5%, except beside narrow peaks and in dips. Those at the Fermi level are averaged over about 0.1 eV, so beside a steep edge they take in its tail.", "The rest of the states lies in shells that aren't named, such as most elements' outer s, or in no orbital, as between the atoms. Most metals' empty p shells aren't projected on, so their neighbours' counts and shares take in part of that weight.", "These states are calculated without spin–orbit coupling, which would split Hf 5d and Ta 5d.", "The remaining notes are on the crystal's structure and ground state.", "r²SCAN puts the magnetic metals Cr, Fe and Co too low in energy beside many of their compounds, so one that has been made can seem unstable, most of all where that element is among its competing phases."], "structure": {"cell": {"a": 6.162}, "sites": [["Hf", "4a", 0, 0, 0], ["Ta", "4b", 0.5, 0.5, 0.5], ["Mn", "4c", 0.25, 0.25, 0.25], ["Fe", "4d", 0.75, 0.75, 0.75]], "relaxed_in": "r²SCAN", "starting_structure": "a calculated one from the Alexandria database"}, "values": {"filled_shells": {"Hf 5d": {"electrons_per_atom": 3.2, "centre_eV": -2.87, "lower_mark_eV": -4.7, "upper_mark_eV": -1.3}, "Ta 5d": {"electrons_per_atom": 4.0, "centre_eV": -2.87, "lower_mark_eV": -4.5, "upper_mark_eV": -1.4}, "Mn 3d": {"electrons_per_atom": 6.0, "centre_eV": -1.8, "lower_mark_eV": -3.6, "upper_mark_eV": -1.0}, "Fe 3d": {"electrons_per_atom": 6.9, "centre_eV": -2.21, "lower_mark_eV": -3.6, "upper_mark_eV": -1.1}}, "states_at_the_fermi_level_per_eV_per_atom": 0.21, "mean_states_per_eV_per_atom_in_ranges_from_the_fermi_level": {"−1.5 to 0 eV": 0.95, "−0.3 to 0 eV": 0.12, "0 to 0.3 eV": 0.3, "0 to 1.5 eV": 1.12}, "shares_at_the_fermi_level_percent": {"Mn 3d": 26, "Fe 3d": 17, "Hf 5d": 17, "Ta 5d": 16, "the rest": 23}, "states_at_the_fermi_level_per_eV_per_atom_of_its_element": {"Hf 5d": 0.14, "Ta 5d": 0.13, "Mn 3d": 0.21, "Fe 3d": 0.14}}, "ground_state": {"method": "r²SCAN", "program": "our DFT code", "energy_above_hull_meV_per_atom": 95, "magnetic_order": "none"}, "notes_on_the_results": {"notes": ["Within 1.5 eV of the Fermi level the density of states, per eV and atom and averaged over about 0.1 eV, is highest (2.34) at −1.40 eV. It stays above half of that from −2.73 to −0.88 eV, which reaches beyond those 1.5 eV. Within 1.5 eV of the Fermi level it is lowest (0.11) at −0.20 eV.", "The remaining notes are on the crystal's structure and ground state.", "Spin–orbit coupling takes the ground state's density of states at the Fermi level from 0.21 to 0.13 per eV per atom."]}, "run_times": {"this_property": ["Our DFT code, r²SCAN single point with density of states (4 atoms, 10×10×10 k-mesh, 18×18×18 k-mesh for the density of states): 37 s on 4 vCPUs (Intel Xeon)."]}}